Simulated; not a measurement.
{"formula": "Sr8La3Ru3O21", "space_group": "P1", "property": "band gap", "method": {"name": "HSE06, without phonons or spin–orbit coupling", "program": "dft", "known_error": "In our one test on a magnet of a 4d or 5d metal HSE06's gap was about 2 eV wider than the measured one, and in 44 magnetic insulators of 3d metals it missed by 0.7 eV on average."}, "notes": ["Whether the gap is direct is judged in the zone of the magnetic cell, which is twice as large as the crystal's primitive cell and folds its bands.", "The remaining notes are on the crystal's structure and ground state.", "r²SCAN can choose the wrong magnetic order, or give one to a crystal that really has none."], "caution": "Some of these results are doubtful; see the notes after them.", "values": {"band_gap_eV": 0.88, "gap_type": "direct", "least_direct_gap_eV": 0.88}, "structure": {"cell": {"a": 5.739, "b": 6.909, "c": 14.63, "alpha": 98.82, "beta": 89.89, "gamma": 114.1}, "sites": [["Sr", "1a", 0, 0, 0], ["Sr", "1a", 0.0322, 0.1119, 0.7248], ["Sr", "1a", 0.0613, 0.148, 0.4852], ["Sr", "1a", 0.3425, 0.6656, 0.6638], ["Sr", "1a", 0.3854, 0.7955, 0.1373], ["Sr", "1a", 0.4681, 0.9284, 0.8782], ["Sr", "1a", 0.6909, 0.4309, 0.0599], ["Sr", "1a", 0.7926, 0.5665, 0.5145], ["La", "1a", 0.1398, 0.2924, 0.2547], ["La", "1a", 0.4106, 0.8265, 0.3926], ["La", "1a", 0.714, 0.4677, 0.805], ["Ru", "1a", 0.2059, 0.459, 0.9367], ["Ru", "1a", 0.5419, 0.1233, 0.6008], ["Ru", "1a", 0.8901, 0.7854, 0.2643], ["O", "1a", 0.0918, 0.6752, 0.9789], ["O", "1a", 0.182, 0.5293, 0.8106], ["O", "1a", 0.1875, 0.905, 0.5832], ["O", "1a", 0.1931, 0.4655, 0.4083], ["O", "1a", 0.2109, 0.3931, 0.0624], ["O", "1a", 0.2517, 0.9888, 0.2748], ["O", "1a", 0.3033, 0.2326, 0.8826], ["O", "1a", 0.4406, 0.3568, 0.6436], ["O", "1a", 0.452, 0.0606, 0.0446], ["O", "1a", 0.5204, 0.1796, 0.476], ["O", "1a", 0.5235, 0.6034, 0.2515], ["O", "1a", 0.5497, 0.0737, 0.7277], ["O", "1a", 0.5615, 0.6516, 0.9576], ["O", "1a", 0.6491, 0.8878, 0.551], ["O", "1a", 0.7753, 0.7876, 0.7803], ["O", "1a", 0.8064, 0.0268, 0.3207], ["O", "1a", 0.8563, 0.2537, 0.915], ["O", "1a", 0.8683, 0.8804, 0.1506], ["O", "1a", 0.9023, 0.3413, 0.6192], ["O", "1a", 0.9336, 0.7617, 0.3877], ["O", "1a", 0.9667, 0.5529, 0.2154]], "relaxed_in": "r²SCAN", "starting_structure": "a calculated one from the Alexandria database"}, "ground_state": {"method": "r²SCAN", "program": "dft", "energy_above_hull_meV_per_atom": 33, "band_gap_eV": 0.12, "magnetic_order": "antiferromagnetic"}, "notes_on_the_results": {"notes": ["HSE06 can hold up moments and open a false gap in a compound of a 4d or 5d metal that is really a metal, as many ruthenates and molybdates are.", "The remaining notes are on the crystal's structure and ground state.", "The ground state leaves out spin–orbit coupling, which is strong on Ru, and can change or remove the moments, and with them the order and any gap."]}, "run_times": {"this_property": ["HSE06 single point with band energies, 3 runs (70 atoms, 6 k-points, spin-polarised): from 4.2 min (bands at 3 k-points) to 7.3 min (bands at 7 k-points) on 32 vCPUs (Intel Xeon), summing to 16 min.", "PBEsol+U single point, 6 runs (70 atoms, 4 k-points, spin-polarised): 16 to 73 s each on 16 vCPUs, summing to 3.3 min.", "PBEsol+U search for the lowest filling of the orbitals (70 atoms, 4 k-points, spin-polarised, light settings): 8.9 min on 16 vCPUs (Intel Xeon).", "Together these used 12 vCPU-hours."]}}